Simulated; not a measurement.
{"film": "amorphous InGaZnO₄ of low density (5.53 g/cm³)", "defect": "one added H", "method": "Plane-wave PAW DFT in VASP 6.6.1, with the potentials In_d, Ga_d_GW, Zn, O and H, at 450 eV, in a periodic amorphous cell of about 72 metal atoms, made self-consistent at the one k-point (¼, ¼, ¼). Each run begins with a rough one in PBEsol, which in a charged cell gives a BRMIX warning, as it starts from neutral atoms. Every run is a single point at a structure that r²SCAN relaxed in our DFT code, in a cell that a learned potential had quenched. A defect's structure is a minimum from a search about one site. It needn't be the lowest there, nor its charge the stable one. The cell has one defect for about 100 O, and a uniform background cancels any charge. Its O are matched to the perfect film's by the least movement, which also names any vacant site, and a distance from the defect is from the nearest of that site and its H. r²SCAN and LAK are meta-GGAs, and HSE06 is a screened hybrid. A shift is a core electron's binding energy, as XPS sees it, less its element's mean in the perfect cell. An initial-state shift has no hole, and is that of the depth of r²SCAN's 1s level, for the metals too. A shift with the hole comes from the cost in total energy of taking an electron from one atom's O 1s, In 3d, Ga 2p or Zn 2p shell and out of the cell, while the valence electrons relax, without spin, and the atoms and the other core electrons are held. That cost less the 1s level's depth is set against its mean over eight O, or two atoms of that metal, drawn at random from the perfect cell, and the difference is added to the initial-state shift. A defect's cell is aligned with the perfect one on the levels of the half of the atoms that lie furthest from the defect. The atoms described are any hydroxyl's O, the nearest metal to any H on metal and, where electrons are trapped, the nearby metal or pair of metals whose spheres gain most s electrons in r²SCAN. Beside an H, those must also match the metals that hold the electrons in our DFT code. If that leaves no O or no metal, the most changed one is added, which is that within 4 Å whose 1s level the defect moves most, up or down. In, Ga and Zn count as bonded to O within 2.65, 2.35 and 2.5 Å, and to H within 2.45, 2.2 and 2.25, and H to O within 1.3.", "film's_making": "The film is modelled by 8 cubic, periodic and stoichiometric cells of 168 atoms, with no surface and no hydrogen of their own. A learned potential cooled each from a melt, at 10 K/ps from 1,900 to 700 K, in a swollen box that it then released, which left it less dense, with wider voids. r²SCAN relaxed the cells to zero pressure, though a cube keeps a shear stress of about 1 GPa, and aged them: it put a vacancy (neutral, and +2) or a proton at each O, or a hydride beside each metal atom, relaxed, undid that and relaxed again, and kept any form that was over 0.04 eV lower with no O–O or metal–metal bond. A wider search can still find lower ones. A sputtered or ALD film isn't made so, and its structure may differ.", "known_errors": "An initial-state shift can have the wrong sign beside a defect: in our first 450 or so defects, r²SCAN's hole added 0.4 to 1.0 eV at a hydroxyl, and took 0.3 to 1.0 eV from a metal with trapped electrons, 0.2 ± 0.1 from a hydride's metal and 0.1 ± 0.2 from an O beside a vacancy. Beside a charged defect that was alone, with no free carriers, the shifts would be roughly 0.2 eV higher for each positive charge and lower for each negative one, which can be 100% of them, and that isn't added. The few drawn atoms leave the zero of the shifts with a hole unsure by about 0.04 eV, or 8% of a shift of 0.5 eV. In five defects' cells, a cutoff of 600 eV or four k-points moved r²SCAN's shifts by at most 0.01 eV, or 2% of their mean size. Between gases, such shifts were within about 5% of those of PySCF with all electrons, though each metal had only two or three gases. No larger cell was tried, and no second code has repeated a film.", "lab_check": "Against hydroxyls' measured O 1s shifts in eight crystalline hydroxides and oxyhydroxides, r²SCAN's were 14% (0.16 eV) off on average, mostly too small, which passes our bar of 25%. LAK's and HSE06's were 12% off. In amorphous InGaZnO₄, ZnGa₂O₄ and ZnAl₂O₄, seven separations of O 1s from a metal's line, less the same in that metal's own oxide, were 92% (0.23 eV) off in r²SCAN, which misses that bar, though the sources themselves scatter by 0.1 to 0.3 eV. The shifts of metal–metal bonds in GaSe and InSe had the right sign and were 33% too small, but are too few for a test. No shift at a vacancy or a hydride was checked.", "series": "XPS shifts: added H atoms in amorphous InGaZnO₄ of low density (5.53 g/cm³)", "cell": {"name": "cell 6, site 78", "atoms_with_no_defect": "In24 Ga24 Zn24 O96", "side_Å": 13.27, "film's_density_g/cm³": 5.53}, "charge": "−1", "hydrogen_is": "H on metal", "atoms_within_4_Å_of_the_defect_or_described_below,_by_their_numbers_in_this_cell,_xyz_in_Å": "H 168: 0.00 0.00 0.00; Ga 31: 0.05 -1.52 -0.22; O 149: 1.37 1.74 0.77; Ga 41: 1.68 1.43 -1.07; O 148: 0.14 1.39 -2.06; O 84: -2.31 -0.04 -1.26; O 91: 1.08 -2.19 1.26; Zn 55: -1.66 1.79 -1.31; O 115: -1.46 -2.31 0.66; O 160: 0.76 -2.17 -1.77; O 139: 2.77 -0.04 -1.11; Ga 34: 0.14 3.14 1.09; O 165: -1.36 3.10 0.07; Ga 42: -0.50 -2.54 2.25; In 1: -3.20 -1.26 0.17; Ga 32: 2.66 1.40 2.04; O 96: -0.96 -1.15 3.37; In 16: 2.20 -1.07 -2.86; In 11: 3.11 -2.00 1.04; Ga 38: -2.68 -1.20 -2.63; O 138: -3.55 -0.05 1.77", "about_this_form": ["This form came from a search for H on metal, which usually isn't the lowest at this charge: in r²SCAN a hydroxyl beside a metal–metal bond is often lower.", "The film doesn't go back once this defect is undone, so its changes include a lasting rearrangement."], "atoms": [{"line": "O 1s of atom 139", "is": "the most changed O within 4 Å", "neighbours_(and_how_many_O_each_metal_has)": "Ga at 1.83 Å (4 O), Zn at 2.02 Å (4 O), In at 2.11 Å (5 O)", "from_the_defect_Å": 2.98, "in_the_perfect_film": "Ga at 1.84 Å (4 O), Zn at 2.08 Å (4 O), In at 2.11 Å (5 O), In at 2.65 Å (6 O)", "moved_from_there_Å": 0.12, "initial-state_shift_in_r²SCAN_eV": 0.09, "of_which_the_change_from_the_perfect_film_eV": -0.18, "shift_with_the_hole_eV": {"r²SCAN": -0.04, "LAK": -0.03, "HSE06": -0.04}}, {"line": "Ga 2p of atom 31", "is": "the nearest metal to an H on metal", "neighbours": "O at 1.83, 1.92 and 1.92 Å; H at 1.53 Å; nearest metal Ga at 2.73 Å", "from_the_defect_Å": 1.53, "in_the_perfect_film": "O at 1.83, 1.92, 1.98, 2.02 and 2.06 Å; nearest metal Ga at 2.75 Å", "moved_from_there_Å": 1.62, "initial-state_shift_in_r²SCAN_eV": -0.1, "of_which_the_change_from_the_perfect_film_eV": -0.47, "shift_with_the_hole_eV": {"r²SCAN": -0.18, "LAK": -0.16, "HSE06": -0.22}}], "other_atoms_within_4_Å": {"columns": "the atom (and its neighbours), its distance from the defect in Å, its initial-state shift in r²SCAN, and the change in that from the perfect film, in eV", "rows": ["O 149 (Ga3) 2.35 0.64 -0.15", "Ga 41 (4 O) 2.45 -0.16 -0.05", "O 148 (Ga2Zn) 2.49 -0.09 -0.02", "O 84 (InGaZn) 2.63 -0.34 0.05", "O 91 (InGa2) 2.75 0.12 0.04", "Zn 55 (4 O) 2.77 -0.43 0.07", "O 115 (InGa2) 2.81 0.07 -0.10", "O 160 (In2Ga) 2.90 -0.11 -0.04", "Ga 34 (4 O) 3.33 -0.05 -0.02", "O 165 (GaZn2) 3.39 -0.25 -0.06", "Ga 42 (4 O) 3.43 0.30 -0.01", "In 1 (5 O) 3.45 -0.04 0.00", "Ga 32 (4 O) 3.63 0.18 -0.03", "O 96 (InGa2) 3.68 0.38 -0.09", "In 16 (5 O) 3.76 -0.08 -0.14", "In 11 (5 O, was 6 O) 3.84 0.37 -0.02", "Ga 38 (4 O) 3.94 -0.09 0.01", "O 138 (In2Zn) 3.96 -0.15 0.02"]}, "initial-state_shifts_in_r²SCAN_of_the_cell's_96_O": {"mean_change_from_the_perfect_film_of_the_10_within_4_Å_eV": -0.05, "greatest_eV": {"here": 0.79, "at_the_same_sites_in_the_perfect_film": 0.86}, "number_over_+0.8_eV": {"here": 0, "at_the_same_sites_in_the_perfect_film": 1}}, "rough_addition_to_the_shifts_beside_the_defect_if_it_were_alone,_with_no_background_or_free_carriers,_as_a_point_charge_in_the_film's_calculated_static_permittivity_eV": -0.23, "mean_seconds_for_one_hole_on_16_vCPUs,_with_the_last_two_starting_from_r²SCAN's_orbitals": {"the start in PBEsol": 322, "r²SCAN": 608, "LAK": 739, "HSE06": 3211}, "run_times": ["r²SCAN ground state, with core levels and field gradients, in VASP, 2 runs (168 to 169 atoms): 736 to 847 s each on 16 vCPUs (AMD EPYC, Intel Xeon).", "single points with a core hole in r²SCAN, then LAK, then HSE06, in VASP, 2 runs (169 atoms): 4,553 to 5,213 s each on 16 vCPUs (AMD EPYC).", "LAK ground state, with core levels and field gradients, in VASP (169 atoms): 707 s on 16 vCPUs (Intel Xeon).", "HSE06 ground state, with core levels and field gradients, in VASP (169 atoms): 3,728 s on 16 vCPUs (AMD EPYC)."]}